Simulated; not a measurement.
{"formula": "Mo2SeS3", "space_group": "P3m1", "property": "relaxed structure and formation energy", "method": {"name": "r²SCAN+rVV10", "program": "dft", "known_error": "On layered crystals in our tests, it missed measured formation enthalpies by 0.08 eV per atom and volumes by 1.9% on average. Its competing phases and elements may have used one too. Put on one zero, their energies agreed within 0.13 meV per atom in nine of ten, but about one magnetic run in fifty ended in another state."}, "notes": ["A learned potential took the relaxation's first steps, and DFT finished it. No distortion of lower symmetry was looked for, except any that an order of spins or orbitals brings, so the crystal may be unstable against one.", "The hull is built from a list of measured and predicted phases of these elements, in the same method. Most of those were relaxed by a learned potential and then loosely by DFT, which in a few left the potential's cell as it was.", "In our tests the cohesive energies of 22 transition metals missed by 0.4 eV per atom on average, and a compound carries its elements' errors in proportion.", "A label such as Mo1 counts that element's sites, in the structure's order.", "The formation energy is relative to bcc Mo, trigonal Se and orthorhombic S₈."], "caution": "Some of these results are doubtful; see the notes after them.", "structure": {"cell": {"a": 3.205, "c": 12.595}, "sites": [["Mo", "1a", 0, 0, 0], ["Mo", "1b", "1/3", "2/3", 0.4899], ["Se", "1a", 0, 0, 0.6252], ["S", "1a", 0, 0, 0.3682], ["S", "1b", "1/3", "2/3", 0.1228], ["S", "1b", "1/3", "2/3", 0.8773]], "relaxed_in": "r²SCAN+rVV10", "before_relaxation": {"source": "a calculated one from the Materials Project", "space_group": "P3m1", "cell": {"a": 3.217, "c": 13.092}, "sites": [["Mo", "1a", 0, 0, 0], ["Mo", "1b", "1/3", "2/3", 0.491], ["Se", "1a", 0, 0, 0.621], ["S", "1a", 0, 0, 0.3742], ["S", "1b", "1/3", "2/3", 0.1178], ["S", "1b", "1/3", "2/3", 0.8823]]}}, "values": {"formation_energy_eV_per_atom": -0.925, "energy_above_hull_meV_per_atom": 7, "cohesive_energy_eV_per_atom": 4.91, "band_gap_eV": 0.8, "gap_is_direct": false, "least_direct_gap_eV": 1.32, "density_g_per_cm3": 5.44, "volume_Å3_per_atom": 18.67, "magnetic_order": "none", "dimensions_of_bonding": 2, "is_polar": true, "nearest_neighbours_Å": {"Mo–S": 2.4, "Mo–Se": 2.52}, "neighbours": {"Mo1": "6 S at 2.41 Å and 6 Mo at 3.20 Å [MoS₆ trigonal prism]", "Mo2": "3 S at 2.40 Å, 3 Se at 2.52 Å and 6 Mo at 3.20 Å [MoS₃Se₃ trigonal prism]", "Se": "3 Mo at 2.52 Å", "S1": "3 Mo at 2.40 Å", "S2": "3 Mo at 2.41 Å", "S3": "3 Mo at 2.41 Å"}, "lowest_mixture_of_other_formulas": [{"formula": "MoS2", "space_group": "P6_3/mmc", "share_of_atoms": 0.625, "formation_energy_eV_per_atom": -0.991, "structure_is_from": "the Materials Project"}, {"formula": "Mo3Se4S2", "space_group": "Cmcm", "share_of_atoms": 0.375, "formation_energy_eV_per_atom": -0.834, "structure_is_from": "our own calculations"}], "energy_above_that_mixture_meV_per_atom": 7}, "measured": ["Measured on Mo2SeS3 (alloy, P63/mmc): optical gap 1.79 eV (1 layer, photoluminescence)."], "notes_on_the_results": {"notes": ["Through its 6 S, Mo1 shares edges with 6 Mo. Through its 3 Se and 3 S, Mo2 shares edges with 6 Mo.", "The strongest bonds, judged by their lengths, form layers, and the shortest contact between those is S–S at 3.60 Å.", "An estimate puts this formula's other structure higher. It rests on a stored DFT result in the DFT code's r²SCAN, shifted by a fit to the scale of the DFT code's r²SCAN+rVV10. Only the shift depends on a structure that a learned potential relaxed.", "No moments survive from a start with parallel spins.", "The band gap is indirect, from Γ to K. The least direct gap lies at K.", "At its size, the gap in r²SCAN+rVV10 is typically 20 to 40% too narrow, by our tests, and can be under half the real one."]}, "run_times": {"relaxation_and_ground_state": ["r²SCAN+rVV10 single point (6 atoms, 98 k-points, spin-polarised): 5 s on 4 vCPUs (AMD EPYC 9R45).", "r²SCAN+rVV10 relaxation, 3 runs (6 atoms): from 11 s (98 k-points, 2 steps) to 34 s (432 k-points, 4 steps) on 4 vCPUs, summing to 61 s.", "r²SCAN+rVV10 single point with band energies, 2 runs (6 atoms, 225 k-points): 20 s (bands at 17 k-points) and 23 s (bands at 179 k-points) on 4 vCPUs (Intel Xeon).", "Together these used 7.3 vCPU-minutes."]}}